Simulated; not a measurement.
{"formula": "Ti2RuPdSb2", "space_group": "I-42d", "property": "relaxed structure and formation energy", "method": {"name": "r²SCAN", "program": "dft", "known_error": "On compounds other than oxides and halides in our tests, it missed measured formation enthalpies by 0.06 eV per atom and volumes by 1.6% on average. Its competing phases and elements may have used one too. Put on one zero, their energies agreed within 0.13 meV per atom in nine of ten, but about one magnetic run in fifty ended in another state."}, "notes": ["A learned potential took the relaxation's first steps, and DFT finished it. No distortion of lower symmetry was looked for, except any that an order of spins or orbitals brings, so the crystal may be unstable against one.", "The values with spin–orbit coupling rest on a further run, with no atom moved. All the others leave it out.", "The hull is built from a list of measured and predicted phases of these elements, in the same method. Most of those were relaxed by a learned potential and then loosely by DFT, which in a few left the potential's cell as it was.", "In our tests the cohesive energies of 22 transition metals missed by 0.4 eV per atom on average, and a compound carries its elements' errors in proportion.", "Our list of phases has no other structure of this formula, so none was compared."], "caution": "Some of these results are doubtful; see the notes after them.", "structure": {"cell": {"a": 6.149, "c": 12.252}, "sites": [["Ti", "8d", 0.239, 0.25, 0.125], ["Ru", "4a", 0, 0, 0], ["Pd", "4b", 0, 0, 0.5], ["Sb", "8d", 0.7522, 0.25, 0.125]], "relaxed_in": "r²SCAN", "before_relaxation": {"source": "a calculated one from the Open Quantum Materials Database", "space_group": "I-42d", "cell": {"a": 6.172, "c": 12.288}, "sites": [["Ti", "8d", 0.2394, 0.25, 0.125], ["Ru", "4a", 0, 0, 0], ["Pd", "4b", 0, 0, 0.5], ["Sb", "8d", 0.7525, 0.25, 0.125]]}}, "values": {"formation_energy_eV_per_atom": -0.729, "energy_above_hull_meV_per_atom": 0, "cohesive_energy_eV_per_atom": 4.87, "band_gap_eV": 0.79, "gap_is_direct": false, "least_direct_gap_eV": 0.93, "density_g_per_cm3": 7.84, "volume_Å3_per_atom": 19.3, "magnetic_order": "none", "formation_energy_with_spin_orbit_eV_per_atom": -0.725, "band_gap_with_spin_orbit_eV": 0.75, "least_direct_gap_with_spin_orbit_eV": 0.9, "dimensions_of_bonding": 3, "is_polar": false, "nearest_neighbours_Å": {"Ti–Ru": 2.62, "Ru–Sb": 2.65, "Pd–Sb": 2.67}, "neighbours": {"Ti": "2 Ru at 2.62 Å, 2 Pd at 2.70 Å and 6 Sb at 2.99 to 3.16 Å", "Ru": "4 Ti at 2.62 Å and 4 Sb at 2.65 Å", "Pd": "4 Sb at 2.67 Å and 4 Ti at 2.70 Å", "Sb": "2 Ru at 2.65 Å, 2 Pd at 2.67 Å and 6 Ti at 2.99 to 3.16 Å"}, "lowest_mixture_of_other_formulas": [{"formula": "Ti3Pd4Sb4", "space_group": "I-42m", "share_of_atoms": 0.458, "formation_energy_eV_per_atom": -0.656, "structure_is_from": "OQMD"}, {"formula": "Ti2Ru3Sb2", "space_group": "R3m", "share_of_atoms": 0.292, "formation_energy_eV_per_atom": -0.645, "structure_is_from": "OQMD"}, {"formula": "TiSb", "space_group": "P6_3/mmc", "share_of_atoms": 0.167, "formation_energy_eV_per_atom": -0.567, "structure_is_from": "the Materials Project"}, {"formula": "TiRu", "space_group": "Pm-3m", "share_of_atoms": 0.083, "formation_energy_eV_per_atom": -0.839, "structure_is_from": "the Materials Project"}], "energy_above_that_mixture_meV_per_atom": -75}, "notes_on_the_results": {"notes": ["The formation energy is relative to ω-Ti (lower in r²SCAN than its usual form), hcp Ru, fcc Pd (ferromagnetic in r²SCAN, unlike the real metal; the moments lower it by about 10 meV per atom) and rhombohedral Sb.", "The relaxed crystal is itself among the listed phases, one from OQMD.", "No moments survive from a start with parallel spins.", "The band gap is indirect, from Γ to a point near k = (0, 0, 0.73). The least direct gap lies at Γ. Here k is in the reciprocal axes of the conventional cell.", "Without spin–orbit coupling, a narrow gap in r²SCAN of a compound of Sb, Te, Hg or Tl can be too wide as well as too narrow."]}, "run_times": {"relaxation_and_ground_state": ["The learned potential PET-MAD, first guess at the structure, which DFT may not use (12 atoms): 8 s on 4 vCPUs (AMD EPYC).", "r²SCAN single point, 4 runs (12 atoms): from 12 s (75 k-points) to 25 s (200 k-points) on 4 vCPUs (AMD EPYC), summing to 80 s.", "r²SCAN relaxation (12 atoms, 75 k-points, 5 steps): 23 s on 4 vCPUs (AMD EPYC).", "r²SCAN single point with band energies, 3 runs (12 atoms, 5×5×5 k-mesh): from 17 s (bands at 10 k-points) to 37 s (bands at 62 k-points) on 4 vCPUs (AMD EPYC), summing to 79 s.", "r²SCAN+SOC single point with band energies (12 atoms, 75 k-points, bands at 10 k-points): 35 s on 16 vCPUs (Intel Xeon).", "Together these used 22 vCPU-minutes."]}}